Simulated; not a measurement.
{"formula": "Sr2Co(SeO3)2Cl2", "space_group": "P2_1/c", "property": "electronic permittivity and Born charges", "method": {"name": "HSE06 perturbation theory, with the ions held, on the structure from r²SCAN+U (U = 2.3 eV on Co), in its magnetic order", "program": "dft", "known_error": "In our tests of HSE06 on 15 magnetic insulators, beside four in which it gave no value or didn't finish, the electronic permittivity was typically 6% from the measured one, and no crystal's mean error was much over 10%, except in two compounds of Eu, whose values were 20 and 51% too high."}, "notes": ["The indices and the reflectance, at normal incidence, hold well below the gap and above the vibrations, and the polarisability is by Clausius and Mossotti's relation. A single permittivity is a mean over directions, and the single index and the reflectance follow from the mean electronic permittivity. The principal indices are listed lowest first, and the birefringence is their spread.", "Tensors have x along a and y in the plane of a and b, and a Born tensor is that of the atom at its site's listed position, with a row for each direction of the field. An element's sites are numbered in the structure's order.", "The structure's stability wasn't tested in HSE06.", "The remaining notes are on the crystal's structure and ground state.", "In our tests on oxides, the gap in r²SCAN with a U missed measured ones by 0.5 eV on average, and was about as often too wide as too narrow.", "r²SCAN+U can choose the wrong magnetic order, or give one to a crystal that really has none."], "structure": {"cell": {"a": 5.371, "b": 6.45, "c": 13.211, "beta": 111.27}, "sites": [["Sr", "4e", 0.2817, 0.201, 0.7666], ["Co", "2a", 0, 0, 0], ["Se", "4e", 0.42, 0.7383, 0.9252], ["Cl", "4e", 0.064, 0.6709, 0.107], ["O", "4e", 0.1261, 0.6235, 0.3794], ["O", "4e", 0.3795, 0.573, 0.8227], ["O", "4e", 0.3838, 0.0785, 0.106]], "relaxed_in": "r²SCAN+U (U = 2.3 eV on Co)", "starting_structure": "a calculated one from the Materials Project"}, "values": {"electronic_permittivity": 3.27, "refractive_index": 1.81, "principal_refractive_indices": [1.749, 1.832, 1.839], "birefringence": 0.09, "reflectance_below_the_gap": 0.083, "electronic_polarisability_Å3_per_formula_unit": 21.9, "electronic_permittivity_tensor": [[3.38, 0, -0.01], [0, 3.36, 0], [-0.01, 0, 3.06]], "born_charges_e": [{"site": "Sr", "mean": 2.67, "tensor": [[2.6, -0.13, -0.01], [0.02, 2.69, 0], [-0.08, 0.18, 2.72]]}, {"site": "Co", "mean": 2.35, "tensor": [[2.64, -0.03, -0.17], [0.1, 2.33, 0.31], [0, -0.01, 2.08]]}, {"site": "Se", "mean": 2.56, "tensor": [[3.03, -0.06, 0.05], [-0.08, 2.86, 0.39], [0, 0.38, 1.8]]}, {"site": "Cl", "mean": -1.24, "tensor": [[-1.23, 0.01, 0.01], [0.01, -1.34, 0.41], [0.01, 0.31, -1.17]]}, {"site": "O1", "mean": -1.74, "tensor": [[-2.31, -0.72, -0.35], [-0.45, -1.51, -0.06], [0.07, 0.1, -1.4]]}, {"site": "O2", "mean": -1.7, "tensor": [[-1.32, 0.06, 0.26], [0.15, -2.09, -1.04], [0.23, -0.43, -1.68]]}, {"site": "O3", "mean": -1.72, "tensor": [[-2.1, -0.7, 0.13], [-0.55, -1.77, 0.19], [-0.23, -0.16, -1.3]]}]}, "ground_state": {"method": "r²SCAN+U", "program": "dft", "energy_above_hull_meV_per_atom": 0, "magnetic_order": "antiferromagnetic"}, "run_times": {"this_property": ["HSE06 single point (52 atoms, 9 k-points, spin-polarised): 62 min on 16 vCPUs (Intel Xeon).", "HSE06 DFPT permittivity and Born charges with their ground state (52 atoms, 9 k-points, further k-points of its own for the field's response, spin-polarised): 27 min on 32 vCPUs (Intel Xeon).", "Together these used 31 vCPU-hours."]}}